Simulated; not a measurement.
{"property": "how strain changes a point defect's energies", "host": "fcc Al", "formula": "Al", "defect": "Y on a site of Al", "symbol": "Y_Al", "method": "Plane-wave PAW DFT, in a supercell of 108 sites with 8×8×8 k-points, Methfessel–Paxton smearing of 0.2 eV and the defect's own symmetry, at 0 K and without vibrations, dispersion or spin–orbit coupling. It started on that site and was rattled and relaxed, and no other site was searched. PBEsol relaxed the atoms to 0.005 eV/Å without strain, and to 0.01 at each strain of the series. r²SCAN and RPBE each moved the atoms again, without strain. Each method has its own lattice and elastic constants, and its cutoff's middle is 390 eV in PBEsol, 450 eV in r²SCAN and 390 eV in RPBE. Each relaxed cell was searched for lower electronic states of that symmetry. A strained one starts from the unstrained structure and magnetic order, so another form may come lower under strain. Dipoles come from the stress less the perfect supercell's, averaged over the defect's own symmetry.", "known_error": "On about 4×4×4 k-points the main method (PBEsol, or RPBE in Fe, Co and Ni) missed 63 measured volumes of solutes and vacancies in elemental metals by just over 25% of their mean size on average, with every clear sign right, which narrowly fails a mark that was set beforehand. It was worst in iron and for both vacancies that were checked, whose contractions came out about twice the measured ones. No compound was checked. The series' departures from straight lines depend on the k-mesh, and are unsure.", "definitions": "Strain and stress are positive in tension. The conventional cell's a lies along x and its b in the plane of x and y, and tensors are listed as xx, yy, zz, yz, xz and xy. The elastic dipole is minus the formation energy's slope in the strain, with the atoms' chemical potentials fixed. The relaxation volume is that energy's slope in the pressure, where 1 Å³ is 6.24 meV/GPa. It's the crystal's change of volume at a fixed number of sites. An atom's listed neighbours are only its nearest, and may leave out bonds that are over about a tenth longer. Under biaxial strain the crystal is a film on the named plane with a free face, and under uniaxial stress a bar along the named direction with free sides, both by linear elasticity.", "notes": [], "host_crystal": {"space_group": "Fm-3m", "a_b_c_Å": {"PBEsol": [4.015, 4.015, 4.015], "r²SCAN": [3.994, 3.994, 3.994], "RPBE": [4.065, 4.065, 4.065]}, "volume_per_atom_Å3": {"PBEsol": 16.18, "r²SCAN": 15.93, "RPBE": 16.8}, "bulk_modulus_GPa": {"PBEsol": 82, "r²SCAN": 92, "RPBE": 76}, "elastic_constants_in_PBEsol_GPa": {"C11": 118, "C12": 64, "C44": 36}}, "structure_in_PBEsol": {"point_group_within_0.04_Å": "m-3m", "in_words": "One Y has 12 Al at 2.93 Å, and lies on a site of Al, which in the perfect crystal has 12 neighbours at a mean 2.84 Å.", "nearest_atoms_Å": ["Y 0.00 0.00 0.00", "Al 2.07 2.07 0.00", "Al 2.07 0.00 2.07", "Al 2.07 0.00 -2.07", "Al -2.07 2.07 0.00", "Al -2.07 -2.07 0.00", "Al 0.00 -2.07 -2.07", "Al -2.07 0.00 2.07", "Al 0.00 2.07 2.07", "Al 0.00 -2.07 2.07", "Al 2.07 -2.07 0.00", "Al -2.07 0.00 -2.07", "Al 0.00 2.07 -2.07"]}, "Bader_charges_and_volumes_in_PBEsol": "Y +0.97 e and 16.1 Å³", "elastic_dipole_eV": {"PBEsol": [8.3, 8.3, 8.3, 0.0, 0.0, 0.0], "r²SCAN": [10.2, 10.2, 10.2, 0.0, 0.0, 0.0], "RPBE": [8.5, 8.5, 8.5, 0.0, 0.0, 0.0]}, "relaxation_volume_Å3": {"PBEsol": 16.2, "r²SCAN": 17.9, "RPBE": 18.1}, "slopes_of_the_formation_energy": {"meV_per_%_of_biaxial_strain": {"(1 1 1)": {"PBEsol": -92, "r²SCAN": -122, "RPBE": -92}}, "meV_per_%_of_strain_under_uniaxial_stress": {"[1 0 0]": {"PBEsol": -25, "r²SCAN": -35, "RPBE": -25}}}, "agreement_of_the_methods": "Each of the defect's volumes and slopes has 3 methods. Of the 3 that aren't close to zero, they agree on every sign, and their range is a median 24% of the largest size.", "series_in_PBEsol": {"hydrostatic_pressure": {"volume_change_%": [-1.5, 0.0, 1.5], "pressure_GPa": [1.28, 0.0, -1.19], "defect": {"change_in_formation_energy_meV": [127, 0, -122], "mean_distance_from_Y_to_its_12_nearest_Al_Å": [2.919, 2.934, 2.948]}}, "biaxial_strain_on_(1 1 1)": {"strain_%": [-2.0, -1.0, 0.0, 1.0, 2.0], "stress_GPa": [-3.16, -1.48, 0.0, 1.28, 2.36], "volume_change_per_unit_strain": 1.12, "defect": {"change_in_formation_energy_meV": [231, 107, 0, -76, -143], "mean_distance_from_Y_to_its_12_nearest_Al_Å": [2.911, 2.922, 2.934, 2.946, 2.958]}}, "uniaxial_stress_along_[1 0 0]": {"strain_%": [-1.0, 0.0, 1.0], "stress_GPa": [-0.74, 0.0, 0.73], "volume_change_per_unit_strain": 0.3, "defect": {"change_in_formation_energy_meV": [23, 0, -26], "mean_distance_from_Y_to_its_12_nearest_Al_Å": [2.931, 2.934, 2.937]}}}, "run_times": ["PBEsol relaxation, in the DFT code (108 atoms): 24 s on 16 vCPUs (Intel Xeon).", "PBEsol relaxation and search for lower states of the perfect supercell, in the DFT code (108 atoms): 41 s on 16 vCPUs (AMD EPYC).", "PBEsol relaxation and search for lower states, in the DFT code (108 atoms): 114 s on 16 vCPUs (AMD EPYC).", "PBEsol relaxations and searches for lower states under strain of the perfect supercell, in the DFT code, 3 runs (108 atoms): 75 to 304 s each on 16 vCPUs (AMD EPYC).", "PBEsol relaxations and searches for lower states under strain, in the DFT code, 3 runs (108 atoms): 416 to 1,774 s each on 16 vCPUs (Intel Xeon).", "r²SCAN relaxation and search for lower states of the perfect supercell, in the DFT code (108 atoms): 57 s on 16 vCPUs (AMD EPYC).", "r²SCAN relaxation and search for lower states, in the DFT code (108 atoms): 498 s on 16 vCPUs (Intel Xeon).", "RPBE relaxation and search for lower states of the perfect supercell, in the DFT code (108 atoms): 39 s on 16 vCPUs (AMD EPYC).", "RPBE relaxation and search for lower states, in the DFT code (108 atoms): 251 s on 16 vCPUs (Intel Xeon)."]}